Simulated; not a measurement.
{"formula": "C10H10N4OS", "space_group": "P-1", "property": "Bader charges", "method": {"name": "r²SCAN+rVV10, with Bader's analysis of the density", "program": "our DFT code", "known_error": "In our tests on over 100 crystals, our DFT code's and VASP's mean charges of an element differed by 0.01 e in the median, and by about 0.3 e at most, in perchlorates, where our DFT code's match a calculation with all the electrons."}, "notes": ["Sites are numbered by element in the order of the structure's list, and are given only where an element's atoms differ by 0.05 e or more.", "A Bader charge is not an oxidation state: in a salt it's usually smaller, and in an alloy it also counts how the atoms share the space.", "Our own script averages the atoms' charges, and gives any maximum of the density on a bond between two like atoms of a non-metal or metalloid to those atoms.", "The remaining notes are on the crystal's structure and ground state.", "In a crystal of molecules, the gap in r²SCAN+rVV10 was typically 35 to 45% narrower than by G₀W₀ in our tests."], "structure": {"cell": {"a": 5.702, "b": 7.647, "c": 12.485, "alpha": 81.31, "beta": 76.36, "gamma": 73.68}, "sites": [["C", "2i", 0.0009, 0.3227, 0.1519], ["C", "2i", 0.0424, 0.6083, 0.7452], ["C", "2i", 0.1437, 0.332, 0.3177], ["C", "2i", 0.17, 0.7666, 0.2122], ["C", "2i", 0.206, 0.7106, 0.1006], ["C", "2i", 0.2221, 0.1989, 0.113], ["C", "2i", 0.2551, 0.801, 0.3729], ["C", "2i", 0.2711, 0.4768, 0.7028], ["C", "2i", 0.3674, 0.2098, 0.279], ["C", "2i", 0.4069, 0.141, 0.1768], ["H", "2i", 0.0239, 0.7342, 0.0797], ["H", "2i", 0.1044, 0.0208, 0.5831], ["H", "2i", 0.1121, 0.383, 0.3979], ["H", "2i", 0.1439, 0.6319, 0.8964], ["H", "2i", 0.2566, 0.1426, 0.0344], ["H", "2i", 0.3046, 0.5665, 0.0972], ["H", "2i", 0.2709, 0.0207, 0.8088], ["H", "2i", 0.3038, 0.4455, 0.6176], ["H", "2i", 0.3159, 0.7909, 0.0401], ["H", "2i", 0.5114, 0.1646, 0.3275], ["O", "2i", 0.3821, 0.9824, 0.8632], ["N", "2i", 0.022, 0.8925, 0.3621], ["N", "2i", 0.0315, 0.1259, 0.7355], ["N", "2i", 0.3502, 0.7151, 0.2753], ["N", "2i", 0.4274, 0.4026, 0.7663], ["S", "2i", 0.3905, 0.8048, 0.4777]], "relaxed_in": "r²SCAN+rVV10", "starting_structure": "a measured one from the Crystallography Open Database"}, "values": {"mean_charges_e": {"C": 0.28, "H": 0.18, "O": -1.22, "N": -0.84, "S": -0.01}, "charges_of_unlike_sites_e": {"C1": -0.03, "C2": 0.0, "C3": -0.04, "C4": 1.09, "C5": 0.01, "C6": -0.03, "C7": 0.64, "C8": 0.65, "C9": -0.01, "C10": 0.55, "H1": 0.06, "H2": 0.51, "H3": 0.05, "H4": 0.07, "H5": 0.08, "H6": 0.08, "H7": 0.63, "H8": 0.12, "H9": 0.08, "H10": 0.06, "N1": -0.87, "N2": -0.8, "N3": -0.9, "N4": -0.79}, "mean_basin_volumes_Å3": {"C": 9.6, "H": 5.6, "O": 16.6, "N": 12.8, "S": 30.5}}, "ground_state": {"method": "r²SCAN+rVV10", "program": "our DFT code", "energy_above_hull_meV_per_atom": 248, "magnetic_order": "none"}, "run_times": {"this_property": ["Our DFT code, r²SCAN+rVV10 single point with Bader charges (52 atoms, 100 k-points): 34 s on 16 vCPUs (AMD EPYC)."]}}